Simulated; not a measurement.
{"formula": "Tl2Sr(TeO3)2", "space_group": "C2/m", "property": "band gap", "method": {"name": "HSE06, without phonons or spin–orbit coupling, but for the values that name the coupling", "program": "dft", "known_error": "In our tests on 150 semiconductors to which it gave 1 to 4 eV, HSE06 missed the measured gap by 0.3 eV on average, and was up to about 1 eV too narrow in ionic ones."}, "notes": ["HSE06's band edges were sought on its k-mesh, at points where the ground state's bands lie at or near their edges, and where its own levels pointed to a narrower gap. So a place that symmetry doesn't fix is usually taken from those bands, and is only rough.", "The change that spin–orbit coupling makes to the gap is from HSE06 made self-consistent with it.", "In our tests on 16 gaps under 4 eV, HSE06 with the coupling was 0.2 eV narrower than measured on average, and it can be 1 eV narrower in an ionic crystal.", "Coordinates of k are in the reciprocal axes of the conventional cell."], "caution": "The crystal's structure or ground state is in some doubt; see the notes after the results.", "values": {"band_gap_eV": 2.41, "gap_type": "indirect", "valence_top_at": "zone-boundary point k = (1, 0, 0)", "conduction_bottom_at": "zone-boundary point k = (1, 0, −0.5)", "least_direct_gap_eV": 2.9, "least_direct_gap_at": "near k = (1, 0, −0.13)", "band_gap_with_spin_orbit_eV": 2.33, "least_direct_gap_with_spin_orbit_eV": 2.81}, "structure": {"cell": {"a": 9.73, "b": 6.449, "c": 7.49, "beta": 111.69}, "sites": [["Tl", "4i", 0.216, 0, 0.6531], ["Sr", "2a", 0, 0, 0], ["Te", "4i", 0.4108, 0, 0.2487], ["O", "4i", 0.2619, 0, 0.0066], ["O", "8j", 0.035, 0.2822, 0.2417]], "relaxed_in": "r²SCAN+rVV10", "starting_structure": "a calculated one from the Alexandria database"}, "ground_state": {"method": "r²SCAN+rVV10", "program": "dft", "energy_above_hull_meV_per_atom": 76, "band_gap_eV": 1.86, "band_gap_with_spin_orbit_eV": 1.79, "magnetic_order": "none"}, "notes_on_the_results": {"notes": ["The remaining notes are on the crystal's structure and ground state.", "The crystal's relaxation moved far from the starting structure."]}, "run_times": {"this_property": ["HSE06 single point with band energies, 2 runs (11 atoms): 15 s (18 k-points, bands at 3 k-points) and 22 s (48 k-points, bands at 4 k-points) on 16 vCPUs (Intel Xeon).", "HSE06+SOC single point with band energies (11 atoms, 18 k-points, bands at 3 k-points): 90 s on 16 vCPUs (Intel Xeon).", "Together these used 34 vCPU-minutes."]}}